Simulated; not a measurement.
{"formula": "MgGa2GeN4", "space_group": "I-42m", "property": "spin–orbit splittings at the band edges", "method": {"name": "r²SCAN with spin–orbit coupling", "program": "dft", "known_error": "In our tests on 11 semiconductors with no atom heavier than tellurium, r²SCAN's split-off energies were typically 5% under the measured ones (in Carrier and Wei, arXiv:cond-mat/0403409), while its gaps are usually too narrow, and its spin splittings have had only one test against measurement (Sakano et al., arXiv:1205.3005)."}, "notes": ["The bands, and so the gap, were made self-consistent with spin–orbit coupling, with no atom moved.", "The remaining notes are on the crystal's structure and ground state.", "The gap in r²SCAN is typically 20 to 30% too narrow, by our tests."], "values": {"r²SCAN_gap_without_the_coupling_eV": 2.62, "r²SCAN_gap_with_the_coupling_eV": 2.62, "valence_top_at": "Γ", "conduction_bottom_at": "Γ", "valence_spin_splitting_meV": 0, "valence_spin_splitting_coefficient_α_eV_Å": "under 0.05", "conduction_spin_splitting_meV": 0, "conduction_spin_splitting_coefficient_α_eV_Å": "under 0.05"}, "structure": {"cell": {"a": 4.574, "c": 8.814}, "sites": [["Mg", "2a", 0, 0, 0], ["Ga", "4d", 0, 0.5, 0.25], ["Ge", "2b", 0, 0, 0.5], ["N", "8i", 0.2319, 0.2319, 0.3742]], "relaxed_in": "r²SCAN", "starting_structure": "a calculated one from the Alexandria database"}, "ground_state": {"method": "r²SCAN", "program": "dft", "energy_above_hull_meV_per_atom": 24, "magnetic_order": "none"}, "notes_on_the_results": {"notes": ["Without the coupling, the valence edge at Γ has three levels within 60 meV. With it, the second pair of levels there lies 56 meV lower than the first, and the third 65 meV lower. The closest fit to one threefold level has a split-off energy of 13 meV. That doesn't count as a value, since unrelated levels can fit so small an energy by chance.", "Without the coupling, the conduction edge isn't a threefold level that lies clear of the other bands, so it gets no split-off energy.", "Spins at the valence edge: the band's two branches lie within 1 meV of each other. Near Γ they have no splitting that is linear in k, or one with a coefficient under 0.05 eV Å.", "Spins at the conduction edge: the band's two branches lie within 1 meV of each other. Near Γ they have no splitting that is linear in k, or one with a coefficient under 0.05 eV Å."]}, "run_times": {"this_property": ["r²SCAN+SOC single point with band energies (8 atoms, 5×5×5 k-mesh, with a search for the band edges): 15 s on 16 vCPUs (AMD EPYC)."]}}